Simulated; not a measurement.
{"formula": "CsY(BH4)4", "space_group": "I4_1/a", "property": "spin–orbit splittings at the band edges", "method": {"name": "r²SCAN with spin–orbit coupling", "program": "dft", "known_error": "In our tests on 11 semiconductors with no atom heavier than tellurium, r²SCAN's split-off energies were typically 5% under the measured ones (in Carrier and Wei, arXiv:cond-mat/0403409), while its gaps are usually too narrow, and its spin splittings have had only one test against measurement (Sakano et al., arXiv:1205.3005)."}, "notes": ["The bands, and so the gap, were made self-consistent with spin–orbit coupling, with no atom moved.", "The crystal has an inversion, which with time reversal keeps every level twofold, so no band's spins are split.", "Coordinates of k are in the reciprocal axes of the conventional cell.", "The remaining notes are on the crystal's structure and ground state.", "The gap in r²SCAN is typically 20 to 30% too narrow, by our tests."], "structure": {"origin_choice": 2, "cell": {"a": 7.576, "c": 18.629}, "sites": [["Cs", "4a", 0, 0.25, 0.125], ["Y", "4b", 0, 0.25, 0.625], ["B", "16f", 0.1124, -0.0022, 0.6962], ["H", "16f", 0.0435, 0.4712, 0.7099], ["H", "16f", 0.1203, 0.4681, 0.369], ["H", "16f", 0.1271, 0.0801, 0.9805], ["H", "16f", 0.1151, 0.446, 0.543]], "relaxed_in": "r²SCAN", "starting_structure": "a calculated one from the Materials Project"}, "values": {"r²SCAN_gap_without_the_coupling_eV": 6.55, "r²SCAN_gap_with_the_coupling_eV": 6.55, "valence_top_at": "near k = (0.21, 0.12, 0.08)", "conduction_bottom_at": "near k = (0.17, 0.04, 0.96)", "valence_spin_splitting_meV": 0, "valence_spin_splitting_coefficient_α_eV_Å": 0, "conduction_spin_splitting_meV": 0, "conduction_spin_splitting_coefficient_α_eV_Å": 0}, "ground_state": {"method": "r²SCAN", "program": "dft", "energy_above_hull_meV_per_atom": 0, "magnetic_order": "none"}, "notes_on_the_results": {"notes": ["Without the coupling, neither edge is a threefold level that lies clear of the other bands, so no split-off energy is given."]}, "run_times": {"this_property": ["r²SCAN+SOC single point with band energies (44 atoms, 3×3×3 k-mesh, with a search for the band edges over many further k-points): 18 s on 16 vCPUs (AMD EPYC)."]}}